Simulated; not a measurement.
{"what": "Modifying a surface, as before an etch: added Cl, on Si(111), with one Cl on each top Si atom", "coverage": "4 Cl atoms in the cell, which is 3.5 per nm², or 4/9 for each (1×1) cell of the unreconstructed face", "series": "The coverage changes, through 2, 4, 6, 8 and 12 in the cell.", "method": "Plane-wave PAW DFT in our DFT code, with a smooth cutoff centred on 570 eV, a Γ-centred 3×3 mesh, a dipole correction, and Gaussian smearing of 0.02 eV, extrapolated to zero. Slabs and gases were relaxed in r²SCAN+rVV10. RPBE, rev-vdW-DF2 and HSE06 are single points on the r²SCAN+rVV10 structures and lattice, and of those only rev-vdW-DF2 has dispersion. The cell keeps the untreated lattice, so a modified layer can be strained. Energies have no zero-point, thermal or spin–orbit terms, and none is a barrier. Each slab's energy had a search for lower electronic states, spin-polarised ones included (a lighter one in HSE06). Each gas is the lowest of a few shapes, in each functional's own lowest spin, which needn't be the measured ground state.", "starting_surface": "Cl₉H₉Si₅₄, over 115.2 Å². The slab was cut from the bulk crystal, with 3 bilayers and an H-capped back. The lowest bilayer and its H are held.", "search": "Basin hopping with short anneals, on the learned potentials PET-MAD-XS and PET-MAD-S (1.6), which have no spin, tried 3,419 structures, with the added atoms on the surface, in its bonds and beneath it. From the lowest, 200 more were tried on another learned potential. In at least one round the lowest there didn't count, as part of its layer had come off or stood too high. The lowest structures on like materials and at a neighbouring coverage (after a further search) were also tried here, first on a learned potential. The surface's own atoms could move, but none was added or lost. A structure didn't count if a molecule had come off, if two like added atoms had bonded, if one lay among the held atoms, or if it stood over 6 Å above the starting top. DFT calculated 19 of them and relaxed 2, with PET-MAD-S choosing the optimiser's steps. The lowest in this cell needn't be the real surface's form, nor one that it can reach.", "known_errors": "This kind's check against measurements passed for structures, and missed for energies and levels. In r²SCAN+rVV10, 25 bond lengths of adatoms on metals, Si and Ge were off by a mean 1.3% (0.03 Å), and the commonest site was right in all 30 layers, though for I on Ni(100) the lowest structure was a rebuilt one, and not the measured overlayer. It overbound H, O, Cl and I on metals by a mean 12% of the bond to the free atom (0.41 eV in 14 cases, against a mark of 8%), and by 28% in the four with a halogen. On those 14, rev-vdW-DF2 erred by 12% and RPBE by 5%. They take the lowest calculated coverage, which can be below the measured one. In r²SCAN+rVV10, eight changes of a work function, ionisation energy or electron affinity were off by a mean 38% (0.51 eV, against a mark of 25%), and 11 of 12 measured signs were right. The largest error was 87% (2.6 eV), for O on diamond, where the search found a rebuilt layer that the real surface needn't have. No binding energy was checked on a semiconductor. Against nine measured enthalpies of reactions among main-group gases, the bare electronic energies were off by a mean 2% (0.16 eV) in r²SCAN+rVV10, 8% in RPBE, 5% in rev-vdW-DF2 and 2% in HSE06. Against four of tungsten's fluorides, which also lack spin–orbit coupling, r²SCAN+rVV10 overbound by a mean 7% (0.9 eV). Removal energies haven't been checked against measurements, and aren't etch rates. They can jump by several eV between coverages, with how well the hole heals. Of about 1,600 whose remaining atoms another calculation also reached, a fifth were over 10% lower with the rest in its lowest known form. RPBE's removal energies can be far below the others'. In one test each on Si, TiN and HfO₂, relaxing the slabs in RPBE at its own volume raised them by 1, 5 and 19% (up to 0.65 eV), which closed under a fifth of that difference. A second search, twice as hard and from another seed, ended over 0.05 eV a cell above or below the first in 3 of 78 plain overlayers, and in 33 of 76 rebuilt layers. Those 33 differed by a median 3% of the mean reaction energy (0.04 eV), and four by over 10%. On the same structures and one k-point, VASP differed from our DFT code by a mean 0.7% in both 173 reaction energies (0.01 eV) and 100 removal energies (0.03 eV). Lower structures can still have been missed. A rebuilt layer's shift of levels depends on the structure that its search ended in, which all the methods share. In 76 such layers a second search moved it by a mean 22% (0.24 eV) in r²SCAN+rVV10, and by up to 2 eV, with a change of sign. It moved 78 plain overlayers' shifts by a mean 4%, and seven of those by 0.05 to 0.5 eV.", "lowest_structure_in_r²SCAN+rVV10": "Back bonds broken in the cell: 3. Added atoms that lie beneath a neighbour: 0. Atoms other than H, N, O, S and halogens that lie over 1.2 Å from the starting places that they best match: 2 Si (up to 4.9 Å; 2 lifted by over 1.5 Å, and at most 3.9).", "reaction_energies_eV (negative is downhill)": [{"reaction": "1/2 Cl₂(g) → Cl(surface)", "mean_from_the_starting_surface": {"r²SCAN+rVV10": -0.82, "RPBE": -0.45, "rev-vdW-DF2": -0.78, "HSE06": -0.57}, "methods_on_its_sign": "they agree", "mean_from_2_to_4_in_the_cell": {"r²SCAN+rVV10": -1.19, "RPBE": -1.02, "rev-vdW-DF2": -1.15, "HSE06": -0.97}}, {"reaction": "Cl(g) → Cl(surface)", "mean_from_the_starting_surface": {"r²SCAN+rVV10": -2.13, "RPBE": -1.74, "rev-vdW-DF2": -2.2, "HSE06": -1.87}, "methods_on_its_sign": "they agree"}, {"reaction": "HCl(g) → Cl(surface) + 1/2 H₂(g)", "mean_from_the_starting_surface": {"r²SCAN+rVV10": 0.14, "RPBE": 0.46, "rev-vdW-DF2": 0.08, "HSE06": 0.41}, "methods_on_its_sign": "they agree"}], "taking_off_an_atom": {"about": "The energy to take one atom of the surface into the gas, alone or with ligands from within 5 Å. PET-MAD-S ranked up to 12 unlike atoms that have enough within that reach, mostly with only their own and the nearest others, and DFT relaxed what the easiest of those left behind. That had no further search, so each value is an upper bound on its reaction's energy in this cell. A lone atom was taken from a modified site. Bonds and moves are net changes, since a like atom can drop into the hole. Only these products were tried.", "from_this_surface": [{"leaves_as": "SiCl₃(g)", "its_unpaired_electrons_in_r²SCAN+rVV10": 1, "energy_eV": {"r²SCAN+rVV10": 2.23, "RPBE": 1.26, "rev-vdW-DF2": 2.22, "HSE06": 1.78}, "methods_on_the_sign": "they agree", "bonds_cut": {"Si–Si": 1}, "net_bonds_gained_by_the_rest": {"Si–Cl": 1}, "its_ligands": "It had 3 of its 3 ligands already.", "atoms_tried": 1, "largest_move_of_the_rest_Å": 0.99, "doubts": ["Some of these results are doubtful; see the notes after them."], "notes_on_the_results": {"doubts": ["It has little or no gap in r²SCAN+rVV10, and the mesh was chosen for a slab with one.", "In HSE06 the program warned of: unconfirmed state."]}}, {"leaves_as": "SiCl₂(g)", "its_unpaired_electrons_in_r²SCAN+rVV10": 0, "energy_eV": {"r²SCAN+rVV10": 1.83, "RPBE": 0.99, "rev-vdW-DF2": 1.53, "HSE06": 1.39}, "methods_on_the_sign": "they agree", "bonds_cut": {"Si–Si": 1, "Si–Cl": 1}, "net_bonds_gained_by_the_rest": {"Si–Cl": 1}, "its_ligands": "It had 2 of its 2 ligands already.", "atoms_tried": 1, "largest_move_of_the_rest_Å": 1.87}, {"leaves_as": "SiCl₄(g)", "its_unpaired_electrons_in_r²SCAN+rVV10": 0, "energy_eV": {"r²SCAN+rVV10": 1.33, "RPBE": 0.05, "rev-vdW-DF2": 1.22, "HSE06": 0.67}, "methods_on_the_sign": "they agree", "bonds_cut": {"Si–Si": 1, "Si–Cl": 1}, "net_bonds_gained_by_the_rest": {"Si–Cl": 1}, "its_ligands": "It had 3 of its 4 ligands, and took 1 from other atoms.", "atoms_tried": 1, "largest_move_of_the_rest_Å": 0.95, "with_the_rest_in_its_lowest_known_form": {"about": "Another calculation reached a lower structure of the remaining atoms, by taking SiCl₂ off the surface with added Cl (2 in the cell). Getting there from this one may take several hops, which weren't calculated.", "energy_eV": {"r²SCAN+rVV10": -1.08, "RPBE": -2.17, "rev-vdW-DF2": -0.9, "HSE06": -1.75}}}], "from_the_starting_surface": [{"leaves_as": "SiCl(g)", "its_unpaired_electrons_in_r²SCAN+rVV10": 1, "energy_eV": {"r²SCAN+rVV10": 6.27, "RPBE": 4.87, "rev-vdW-DF2": 5.66, "HSE06": 6.05}, "methods_on_the_sign": "they agree", "bonds_cut": {"Si–Si": 3}, "its_ligands": "It had 1 of its 1 ligand already.", "atoms_tried": 1, "largest_move_of_the_rest_Å": 0.15, "doubts": ["Some of these results are doubtful; see the notes after them."], "notes_on_the_results": {"doubts": ["It has little or no gap in r²SCAN+rVV10, and the mesh was chosen for a slab with one."]}}]}, "the_modified_layer": {"about": "All in r²SCAN+rVV10, as means over each group. For the surface's own atoms, two numbers are the values before and after the modification. Bonds are judged by distance. A back bond joins two of the starting surface's atoms, other than H and terminal groups, and counts as broken once it's 25% longer or another atom has gone into it. ICOHP (more negative for a stronger covalent bond, and not a bond energy) and the bond order ICOBI come from our DFT code's own, still provisional projection, and compare only between bonds of the same elements. Bader's charges are left out where their basins are in doubt. Löwdin's depend on the projection, and show only trends.", "added_atoms": [{"atoms": "4 Cl, bonded to 1 Si", "height_over_those_Å": 0.92, "Bader_charge_e": -0.77, "Löwdin_charge_e": -0.2, "Cl–Si": {"length_Å": 2.067, "range_Å": [2.03, 2.1], "ICOHP_eV": -6.91, "ICOBI": 0.85}}], "lowest_and_highest_added_atom_over_the_starting_top_Å": [-3.37, 2.74], "mean_distance_to_the_nearest_like_added_atom_Å": {"Cl": 3.27}, "the_surface's_atoms": [{"atoms": "1 Si, bonded to 1 Cl of the added atoms", "rise_Å": -0.28, "Bader_charge_e": [-0.01, 0.29], "change_of_Löwdin_charge_e": 0.31, "back_bonds_an_atom": {"before": 4.0, "kept": 3.0, "broken": 1.0}, "kept_back_bonds": {"to": "Si", "length_Å": [2.354, 2.33], "ICOHP_eV": [-5.52, -5.67], "ICOBI": [0.923, 0.918]}}, {"atoms": "1 lifted Si, bonded to 1 Cl of the added atoms", "rise_Å": 2.32, "Bader_charge_e": [0.06, 0.85], "change_of_Löwdin_charge_e": 0.36, "back_bonds_an_atom": {"before": 4.0, "kept": 3.0, "broken": 1.0}, "kept_back_bonds": {"to": "Si", "length_Å": [2.349, 2.408], "ICOHP_eV": [-5.52, -5.18], "ICOBI": [0.897, 0.841]}}, {"atoms": "1 lifted Si, bonded to 2 Cl of the added atoms", "rise_Å": 3.94, "Bader_charge_e": [0.71, 2.23], "change_of_Löwdin_charge_e": 0.52, "back_bonds_an_atom": {"before": 3.0, "kept": 1.0, "broken": 2.0}, "kept_back_bonds": {"to": "Si", "length_Å": [2.349, 2.392], "ICOHP_eV": [-5.52, -5.16], "ICOBI": [0.897, 0.803]}}], "broken_back_bonds_in_the_cell": 3}, "levels_eV": {"about": "The edges are the highest filled and lowest empty levels on the mesh, from the vacuum over the top face. The whole slab's are often states of its untreated back, so the upper half's take only levels with a third or more of their weight above about the starting slab's middle, and can jump by 1 eV or more as a level crosses that share. They are a thin slab's, which may be surface states, and aren't the bulk's ionisation energy or electron affinity.", "edges": {"r²SCAN+rVV10": {"before": {"whole_slab": [-5.92, -4.73], "upper_half": [-5.92, -4.73]}, "after": {"whole_slab": [-6.13, -5.47], "upper_half": [-6.13, -5.47]}}, "HSE06": {"before": {"whole_slab": [-6.25, -4.63], "upper_half": [-6.25, -4.63]}, "after": {"whole_slab": [-6.46, -5.42], "upper_half": [-6.46, -5.42]}}}, "rise_of_the_vacuum_level_over_the_held_atoms'_potential": {"r²SCAN+rVV10": 0.22, "RPBE": 0.22, "rev-vdW-DF2": 0.22, "HSE06": 0.24}}, "other_structures": {"others_that_r²SCAN+rVV10_relaxed_to_within_0.01_to_0.2_eV_a_cell": 0}, "structure": {"about": "Relaxed in r²SCAN+rVV10, in Cartesian Å, and without its 27 deepest atoms.", "cell": [[11.531, 0.0, 0.0], [-5.766, 9.986, 0.0], [0.0, 0.0, 30.0]], "added": ["Cl -3.58 6.81 15.34", "Cl 4.65 6.79 15.14", "Cl 4.42 4.77 12.15", "Cl 5.62 5.46 9.23"], "others": ["Cl 6.29 3.96 15.14", "Si 6.36 5.89 14.47", "Cl 8.89 4.03 12.86", "Cl 6.02 9.02 12.86", "Cl 9.21 0.88 12.64", "Cl -1.89 7.79 12.61", "Cl 5.68 1.27 12.58", "Cl 2.02 7.61 12.58", "Cl 0.50 4.53 12.56", "Cl 2.25 1.50 12.56", "Si 6.23 5.82 12.09", "Si 7.95 4.46 11.06", "Si 5.92 7.98 11.06", "Si 9.44 1.01 10.60", "Si -1.81 7.83 10.54", "Si 0.09 4.39 10.54", "Si 1.93 1.21 10.54", "Si 5.62 1.33 10.52", "Si 2.04 7.53 10.52", "Si -0.13 2.15 9.88", "Si 3.94 8.75 9.87", "Si 7.62 2.36 9.87", "Si -1.86 5.59 9.85", "Si -3.78 8.91 9.85", "Si 0.10 8.94 9.80", "Si 3.63 2.57 9.69", "Si 2.12 5.19 9.69", "Si -0.03 2.20 7.49", "Si 3.89 8.85 7.48", "Si 7.69 2.27 7.48", "Si -1.91 5.54 7.48", "Si -3.85 8.89 7.48", "Si 0.02 8.89 7.45", "Si 3.81 2.25 7.39", "Si 1.93 5.50 7.39", "Si 5.76 5.55 7.14", "Si 7.72 0.02 6.68", "Si 0.00 6.66 6.65", "Si -1.92 9.98 6.65", "Si -5.76 9.98 6.64", "Si -1.92 3.33 6.64", "Si -3.79 6.69 6.63", "Si 1.88 3.30 6.60", "Si 3.80 6.68 6.59", "Si 5.76 3.28 6.59"]}, "beyond_DFT": {"method": "The RPA is exact exchange and the random-phase approximation's correlation on PBEsol's orbitals, in our DFT code, as single points without spin on the r²SCAN+rVV10 structures, and rSE adds renormalised single excitations. The slabs have one shifted k-point, or 2×2 where that needed a large correction, and 10 Å or more of vacuum, and the response a cutoff of 200 eV, with our DFT code's own corrections for the mesh and that cutoff. A 2×2 mesh moved three such energies by at most 2%, and six with large corrections by 1 to 22% (about 0.02 eV at most). 400 eV moved three on Si(100) by about 1%. These values haven't been checked against measurements.", "k_mesh": "2×2", "reaction": "1/2 Cl₂(g) → Cl(surface)", "mean_from_the_starting_surface_eV": {"RPA": -0.66, "RPA+rSE": -0.78}}, "run_times": ["r²SCAN+rVV10 relaxation of the starting surface in our DFT code, with other functionals' single points (72 atoms): 517 s on 16 vCPUs (AMD EPYC).", "r²SCAN+rVV10 relaxations of a gas in our DFT code, with other functionals' single points, 8 runs (1 to 5 atoms): 29 to 381 s each on 8 vCPUs (AMD EPYC).", "relaxations with the treatment undone, on the learned potential PET-MAD-S (1.6): 27 s on 16 vCPUs (AMD EPYC 9755).", "r²SCAN+rVV10 relaxations of the surfaces that products leave behind, in our DFT code, with other functionals' single points, 2 runs (70 to 72 atoms): 2,754 to 3,446 s each on 16 vCPUs (Intel Xeon, Intel Xeon 6975P-C).", "HSE06 single points in our DFT code, from r²SCAN+rVV10's states (70 atoms): 55 s on one H100.", "basin hopping on the learned potentials PET-MAD-XS and PET-MAD-S (1.6), 3 runs (76 atoms): 452 to 698 s each on 16 vCPUs (AMD EPYC, Intel Xeon).", "random changes to structures, with no calculation: 7 s on 4 vCPUs (Intel Xeon).", "relaxations with a learned potential, and not DFT, 3 runs (76 atoms): 1 to 20 s each on one shared H100.", "r²SCAN+rVV10 relaxations of a coverage's candidates in our DFT code, with other functionals' single points (76 atoms): 1,316 s on 16 vCPUs (Intel Xeon).", "HSE06 single points in our DFT code, from r²SCAN+rVV10's states (72 atoms): 3,692 s on 32 vCPUs (AMD EPYC 9755).", "the RPA on PBEsol's orbitals, in our DFT code, 5 runs (2 to 76 atoms): 15 to 223 s each on one H100."]}